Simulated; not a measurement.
{"step": "SiF* → F* + Si*", "face": "NbSi₂(10-12)", "about": "Part of a network of reactions for the thermal atomic layer deposition of NbSi2 on itself. The slab was cut from the crystal at rev-vdW-DF2's lattice (a = 4.810, c = 6.607 Å), and is 7.6 Å thick, with its lowest 52% of atoms held and Si outermost. In rev-vdW-DF2 it had the lowest surface energy, by only 1 to 3%, of 24 endings of 6 low-index faces that aren't polar, each in its smallest cell, at chemical potentials midway between those of the film's equilibria with its two neighbouring solids. In rev-vdW-DF2's tests of this slab with Cl, CO and an adatom, a finer k-mesh than the energies' moved an energy of adsorption by up to 0.006 eV (0.5%), a wider cell (where the site was the same) by 0.01 eV (1.0%), and more held layers by 0.03 eV (2.5%), where the percentages are of those energies' mean size.", "method": "Plane-wave PAW DFT in our DFT code. rev-vdW-DF2 made the structures and vibrations, from starts that learned potentials proposed, and r²SCAN+rVV10, optB88-vdW and RPBE are single points on those structures. optB88-vdW is close kin to rev-vdW-DF2, so their agreement shows little, and RPBE has no dispersion, so it binds large fragments too weakly. A star marks what is adsorbed. Each fragment is alone in its cell on a clean face, where a film that grows is crowded and rough. Energies are electronic, with no zero-point energy unless they say so. The slab is Nb27Si60, with its lowest 45 atoms held, in a cell of 1.53 nm² by 22.5 Å, with a dipole correction. Its k-mesh is 2×2 shifted for structures and 3×3 shifted for energies, which are extrapolated from a Gaussian smearing of 0.2 eV. Each energy had a search for lower electronic states. rev-vdW-DF2's also tested for a magnet, and the other methods have spin only where it found one. Wavenumbers are with the slab held still, so by the reduced mass the stretch of a bond to one of its atoms is too low, by up to about half where that atom is much the lighter. Reactants and products are each at their lowest found, and apart, from runs that aren't among those timed here. Atoms count as bonded within 1.22 times the sum of their covalent radii plus 0.1 Å, and hollows of different stacking aren't told apart.", "search": "The learned potential PET-MAD began 18 scans and 40 guesses with the bonds half made, and refined the lowest, which it also tried at 24 other places. Another learned potential climbed from 32 copies of the lowest tops. DFT tried 4 of the lowest paths, and a lower one may exist. Moves between sites and conformers are taken to be faster than the step. One calculator jumped between all these structures, which is the likely cause of any warning on its trajectory's energy.", "known_errors": ["Against 15 barriers of small molecules on Ru, Rh, Ir and NiAl, derived from measurements (three are those of functionals that match molecular beams, one of them RPBE), the mean absolute error was 0.41 eV (46% of the mean size) in rev-vdW-DF2, 0.50 (55%) in r²SCAN+rVV10, 0.35 (39%) in optB88-vdW and 0.16 (18%) in RPBE. On average rev-vdW-DF2 put the 7 from the gas 0.56 eV (77%) too low, the 5 splittings on the surface 0.29 eV (31%) too low and the 3 recombinations 0.28 eV (22%) too high. In rev-vdW-DF2, 29 differences between them of over 0.2 eV (0.87 on average) were 58% off, and 86% had the right sign. So rev-vdW-DF2 missed our pass mark (0.2 eV and 25%, with differences under 50% off and 85% right in sign). RPBE met it. Trends between faces are barely tested. No measured case had a halogen, a precursor or a large ligand, or was on Mo or a silicide.", "A random 162 steps were searched again on PET-MAD alone, about three times as hard and from another seed. In rev-vdW-DF2 its top was over 0.1 eV lower (about 14% of a typical barrier) in 24, and that much higher in 11. Only 10 of the lower ones were converged saddles that lead to the products, and those were at most 0.5 eV lower.", "As a test of the program alone, VASP made r²SCAN+rVV10 single points on the same structures for 1099 steps of smaller fragments without spin. Its barriers differed from our DFT code's by a mean 0.004 eV (0.6% of their mean size), and by at most 0.03."], "outcome": "The top is a saddle that was converged on DFT's forces, with a negative curvature along its mode. DFT relaxations from its two sides gave the structures before and after it. Those could stop at 0.05 eV/Å, so either may be a shelf and no true minimum.", "top_above_the_reactants_eV": {"rev-vdW-DF2": 1.26, "r²SCAN+rVV10": 1.3, "optB88-vdW": 1.23, "RPBE": 1.42, "range": "0.19 eV, 15% of their mean size (0.07 eV without RPBE)"}, "reaction_energy_eV": {"rev-vdW-DF2": 0.3, "r²SCAN+rVV10": 0.28, "optB88-vdW": 0.19, "RPBE": 0.39, "range": "0.20 eV, 69% of their mean size (0.11 eV without RPBE)", "signs": "agree"}, "rates": {"about": "By transition-state theory, at kT/h over the highest in free energy of the top and the two sides, with no tunnelling, diffusion or count of equivalent paths. Where two fragments meet, a constant is per site, and is to be multiplied by both coverages. The adsorbate's atoms vibrate harmonically on a rigid slab, with imaginary modes and those under 50 cm⁻¹ raised to that, which understates the entropy of what is loosely bound.", "°C": [200, 300, 400], "forward": {"rev-vdW-DF2_zero_point_change_to_the_top_eV": -0.04, "rev-vdW-DF2_prefactor_over_the_top_at_300_°C_per_s": "3.5e+12", "log10_rate_constant_per_s": {"rev-vdW-DF2": [-0.6, 1.8, 3.4], "r²SCAN+rVV10": [-1.0, 1.4, 3.1], "optB88-vdW": [-0.2, 2.0, 3.6], "RPBE": [-2.2, 0.4, 2.2], "range": [2.0, 1.6, 1.4], "range_without_RPBE": [0.8, 0.6, 0.5]}}, "backward": {"rev-vdW-DF2_zero_point_change_to_the_top_eV": -0.03, "rev-vdW-DF2_prefactor_over_the_top_at_300_°C_per_s": "8.4e+12", "log10_rate_constant_per_s": {"rev-vdW-DF2": [2.9, 4.7, 5.9], "r²SCAN+rVV10": [2.3, 4.2, 5.5], "optB88-vdW": [2.1, 4.0, 5.4], "RPBE": [2.2, 4.1, 5.4], "range": [0.8, 0.7, 0.5], "range_without_RPBE": [0.8, 0.7, 0.5]}}}, "in_rev-vdW-DF2": {"apart": {"SiF*": "Si to 2 Nb and 3 Si", "F*": "F to 1 Nb and 1 Si", "Si*": "Si to 1 Nb and 3 Si"}, "along_the_path": {"before": {"eV_against_the_top_on_the_structures_mesh": -1.24, "parting_F1–Si2_Å": 1.62, "bonded": "Si to 2 Nb and 3 Si"}, "top": {"eV_against_the_top_on_the_structures_mesh": 0.0, "parting_F1–Si2_Å": 2.0, "bonded": "F to 1 Nb; Si to 3 Nb and 3 Si"}, "after": {"eV_against_the_top_on_the_structures_mesh": -0.75, "parting_F1–Si2_Å": 2.88, "bonded": "F to 2 Nb; Si to 3 Nb and 3 Si"}}, "at_the_top": {"bonds_to_the_slab_Å": {"F1–Nb(s)": [2.19], "Si2–Si(s)": [2.43, 2.44, 2.44], "Si2–Nb(s)": [2.69, 3.03, 3.09]}, "own_bonds_Å": {"F1–Si2": 2.0}, "bader_charge_e": -0.53, "bader_charges_e": {"F1": -0.81, "Si2": 0.28}, "work_function_eV": {"clean": 4.98, "with_it": 4.9}, "d_band_centre_of_the_bonded_atoms_when_clean_eV": 0.62, "largest_move_of_a_slab_atom_Å": 1.39, "wavenumbers_cm-1": "149i 139 189 218 246 350", "structure_Å": "F1 0.00 0.00 0.70; Si2 -0.28 -1.94 0.27; Nb(s) 1.15 -0.16 -1.15; Si(s) 0.25 -2.63 -2.01; Nb(s) -2.16 -3.78 -1.23; Nb(s) 2.44 -3.04 -0.71; Si(s) -2.63 -1.49 -0.12; Si(s) 0.14 -4.33 0.00"}}, "notes_on_the_results": {"doubts": ["The top moves an atom of the slab by 1.39 Å, so it doesn't simply lie on the face as that was cut."]}, "run_times": ["a search for a fragment's poses with the learned potential PET-MAD (89 atoms): 127 s on 16 vCPUs (AMD EPYC).", "a search for a step's saddles with the learned potential PET-MAD (89 atoms): 348 s on 16 vCPUs (AMD EPYC).", "rev-vdW-DF2 search for a saddle and its ends in our DFT code, with the learned potential PET-MAD choosing the steps, 2 runs (89 atoms): 355 to 659 s each on 16 vCPUs (AMD EPYC).", "rev-vdW-DF2 relaxation of a slab in our DFT code (87 atoms): 33 s on 16 vCPUs (AMD EPYC).", "rev-vdW-DF2 single point on a slab in our DFT code, with a search for lower electronic states, 3 runs (87 to 89 atoms): 16 to 177 s each on 16 vCPUs (AMD EPYC).", "r²SCAN+rVV10 single point on a slab in our DFT code, with a search for lower electronic states, 2 runs (87 to 89 atoms): 98 to 126 s each on 16 vCPUs (AMD EPYC).", "optB88-vdW single point on a slab in our DFT code, with a search for lower electronic states, 2 runs (87 to 89 atoms): 32 to 36 s each on 16 vCPUs (AMD EPYC).", "RPBE single point on a slab in our DFT code, with a search for lower electronic states, 2 runs (87 to 89 atoms): 25 to 31 s each on 16 vCPUs (AMD EPYC).", "searches for saddles and their ends with a learned potential, and not DFT (89 atoms): 15 s on one shared H100.", "rev-vdW-DF2 force constants of an adsorbate by finite differences in our DFT code (89 atoms): 131 s on 16 vCPUs (AMD EPYC)."]}